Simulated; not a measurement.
{"series": "dissociative adsorption, as the reaction changes (crystal: Ge; face: (001)-2×1; cover of the other sites: none; strain: strained by +1.5% in its plane; at the two atoms of one dimer (bare Ge and bare Ge))", "what_changes": "the reaction", "about": "These values are gathered from the members' own records, and the series may have further members that aren't given here. A pair of members is compared in the methods that have both. The methods disagree on it if two put it in opposite orders, each by more than any stated margin, and it's otherwise too close to tell if one is within that margin. Signs are counted likewise. A percentage is null where the mean size is within the margin. Agreement between methods doesn't show that they're right.", "quantities": [{"quantity": "the barrier from the lowest earlier minimum on the surface to the saddle, in eV", "methods_and_checks": ["Plane-wave PAW DFT on slabs in the DFT code, with no zero-point terms. A learned potential proposed the structures, r²SCAN+rVV10 converged them, and any other method is a single point on those. This sort of step missed our check against measurements. Against 3 measured activation energies of hydrides' and HCl's sticking on Si(001) and Ge(001), with zero-point terms added and the lowest of our mechanisms for each, r²SCAN+rVV10 was off by 0.33 eV on average (98% of their mean size), and too low in each. On the same structures the error was 0.26 eV (77%) in HSE06-D3(BJ), 0.21 eV (62%) in rev-vdW-DF2, 0.19 eV (57%) in RPBE. An apparent activation energy of sticking is only a rough measure of the saddle's energy from the gas. RPBE has no dispersion term, so can put a state that dispersion binds, as it does a large adsorbed molecule, far too high. The methods' agreement is therefore also counted without it."], "members": [{"member": "AsH₃(g) → AsH₂* + H*", "r²SCAN+rVV10": 0.67, "HSE06-D3(BJ)": 0.76, "rev-vdW-DF2": 0.7, "RPBE": 0.69}, {"member": "BH₃(g) → BH₂* + H*", "note": "Its own record lists a doubt. In its lowest product a fragment is also bonded to a further atom of the surface, and other members may have missed such a form.", "r²SCAN+rVV10": 0.14, "HSE06-D3(BJ)": 0.15, "rev-vdW-DF2": 0.18, "RPBE": 0.19}, {"member": "GeH₄(g) → GeH₃* + H*", "r²SCAN+rVV10": 0.58, "HSE06-D3(BJ)": 0.68, "rev-vdW-DF2": 0.63, "RPBE": 0.51}, {"member": "PH₃(g) → PH₂* + H*", "r²SCAN+rVV10": 0.82, "HSE06-D3(BJ)": 0.93, "rev-vdW-DF2": 0.86, "RPBE": 0.84}, {"member": "SiH₂Cl₂(g) → SiHCl₂* + H*", "note": "Its own record says why its value may be off, so it's left out here."}, {"member": "SiH₃CH₃(g) → SiH₂CH₃* + H*", "r²SCAN+rVV10": 0.58, "HSE06-D3(BJ)": 0.7, "rev-vdW-DF2": 0.67, "RPBE": 0.48}, {"member": "SiH₄(g) → SiH₃* + H*", "r²SCAN+rVV10": 0.53, "HSE06-D3(BJ)": 0.64, "rev-vdW-DF2": 0.64, "RPBE": 0.51}, {"member": "Si₂H₆(g) → Si₂H₅* + H*", "r²SCAN+rVV10": 0.46, "HSE06-D3(BJ)": 0.6, "rev-vdW-DF2": 0.55, "RPBE": 0.3}], "agreement": {"margin": 0.03, "all methods but RPBE": {"on_each_member's_sign": {"agree": 7, "disagree": 0}, "on_each_pair's_order": {"agree": 17, "disagree": 0, "too_close_to_tell": 4}}, "all methods": {"on_each_member's_sign": {"agree": 7, "disagree": 0}, "on_each_pair's_order": {"agree": 17, "disagree": 0, "too_close_to_tell": 4}}, "HSE06-D3(BJ) against r²SCAN+rVV10": {"on_each_member's_sign": {"agree": 7, "disagree": 0}, "on_each_pair's_order": {"agree": 20, "disagree": 0, "too_close_to_tell": 1}, "mean_difference": 0.0971, "mean_absolute_difference_as_percent_of_the_mean_size": 18.0, "mean_absolute_difference_in_changes_between_members_as_percent_of_their_mean_size": 18.3}, "rev-vdW-DF2 against r²SCAN+rVV10": {"on_each_member's_sign": {"agree": 7, "disagree": 0}, "on_each_pair's_order": {"agree": 17, "disagree": 0, "too_close_to_tell": 4}, "mean_difference": 0.0643, "mean_absolute_difference_as_percent_of_the_mean_size": 11.9, "mean_absolute_difference_in_changes_between_members_as_percent_of_their_mean_size": 15.5}, "RPBE against r²SCAN+rVV10": {"on_each_member's_sign": {"agree": 7, "disagree": 0}, "on_each_pair's_order": {"agree": 18, "disagree": 0, "too_close_to_tell": 3}, "mean_difference": -0.0371, "mean_absolute_difference_as_percent_of_the_mean_size": 11.6, "mean_absolute_difference_in_changes_between_members_as_percent_of_their_mean_size": 38.2}}}, {"quantity": "the largest rise on the whole way from the reactants to the products, any desorption included, in eV", "methods_and_checks": ["Plane-wave PAW DFT on slabs in the DFT code, with no zero-point terms. A learned potential proposed the structures, r²SCAN+rVV10 converged them, and any other method is a single point on those. This sort of step missed our check against measurements. Against 3 measured activation energies of hydrides' and HCl's sticking on Si(001) and Ge(001), with zero-point terms added and the lowest of our mechanisms for each, r²SCAN+rVV10 was off by 0.33 eV on average (98% of their mean size), and too low in each. On the same structures the error was 0.26 eV (77%) in HSE06-D3(BJ), 0.21 eV (62%) in rev-vdW-DF2, 0.19 eV (57%) in RPBE. An apparent activation energy of sticking is only a rough measure of the saddle's energy from the gas. RPBE has no dispersion term, so can put a state that dispersion binds, as it does a large adsorbed molecule, far too high. The methods' agreement is therefore also counted without it."], "members": [{"member": "AsH₃(g) → AsH₂* + H*", "r²SCAN+rVV10": 0.67, "HSE06-D3(BJ)": 0.76, "rev-vdW-DF2": 0.7, "RPBE": 0.69}, {"member": "BH₃(g) → BH₂* + H*", "note": "Its own record lists a doubt. In its lowest product a fragment is also bonded to a further atom of the surface, and other members may have missed such a form.", "r²SCAN+rVV10": 0.14, "HSE06-D3(BJ)": 0.15, "rev-vdW-DF2": 0.18, "RPBE": 0.19}, {"member": "GeH₄(g) → GeH₃* + H*", "r²SCAN+rVV10": 0.58, "HSE06-D3(BJ)": 0.68, "rev-vdW-DF2": 0.63, "RPBE": 0.69}, {"member": "PH₃(g) → PH₂* + H*", "r²SCAN+rVV10": 0.82, "HSE06-D3(BJ)": 0.93, "rev-vdW-DF2": 0.86, "RPBE": 0.84}, {"member": "SiH₂Cl₂(g) → SiHCl₂* + H*", "note": "Its own record says why its value may be off, so it's left out here."}, {"member": "SiH₃CH₃(g) → SiH₂CH₃* + H*", "r²SCAN+rVV10": 0.58, "HSE06-D3(BJ)": 0.7, "rev-vdW-DF2": 0.67, "RPBE": 0.73}, {"member": "SiH₄(g) → SiH₃* + H*", "r²SCAN+rVV10": 0.53, "HSE06-D3(BJ)": 0.64, "rev-vdW-DF2": 0.64, "RPBE": 0.7}, {"member": "Si₂H₆(g) → Si₂H₅* + H*", "r²SCAN+rVV10": 0.46, "HSE06-D3(BJ)": 0.6, "rev-vdW-DF2": 0.55, "RPBE": 0.67}], "agreement": {"margin": 0.03, "all methods but RPBE": {"on_each_member's_sign": {"agree": 7, "disagree": 0}, "on_each_pair's_order": {"agree": 17, "disagree": 0, "too_close_to_tell": 4}}, "all methods": {"on_each_member's_sign": {"agree": 7, "disagree": 0}, "on_each_pair's_order": {"agree": 12, "disagree": 1, "too_close_to_tell": 8}}, "HSE06-D3(BJ) against r²SCAN+rVV10": {"on_each_member's_sign": {"agree": 7, "disagree": 0}, "on_each_pair's_order": {"agree": 20, "disagree": 0, "too_close_to_tell": 1}, "mean_difference": 0.0971, "mean_absolute_difference_as_percent_of_the_mean_size": 18.0, "mean_absolute_difference_in_changes_between_members_as_percent_of_their_mean_size": 18.3}, "rev-vdW-DF2 against r²SCAN+rVV10": {"on_each_member's_sign": {"agree": 7, "disagree": 0}, "on_each_pair's_order": {"agree": 17, "disagree": 0, "too_close_to_tell": 4}, "mean_difference": 0.0643, "mean_absolute_difference_as_percent_of_the_mean_size": 11.9, "mean_absolute_difference_in_changes_between_members_as_percent_of_their_mean_size": 15.5}, "RPBE against r²SCAN+rVV10": {"on_each_member's_sign": {"agree": 7, "disagree": 0}, "on_each_pair's_order": {"agree": 12, "disagree": 1, "too_close_to_tell": 8}, "mean_difference": 0.104, "mean_absolute_difference_as_percent_of_the_mean_size": 19.3, "mean_absolute_difference_in_changes_between_members_as_percent_of_their_mean_size": 38.6}}}, {"quantity": "the saddle's energy from the gas, in eV", "methods_and_checks": ["Plane-wave PAW DFT on slabs in the DFT code, with no zero-point terms. A learned potential proposed the structures, r²SCAN+rVV10 converged them, and any other method is a single point on those. This sort of step missed our check against measurements. Against 3 measured activation energies of hydrides' and HCl's sticking on Si(001) and Ge(001), with zero-point terms added and the lowest of our mechanisms for each, r²SCAN+rVV10 was off by 0.33 eV on average (98% of their mean size), and too low in each. On the same structures the error was 0.26 eV (77%) in HSE06-D3(BJ), 0.21 eV (62%) in rev-vdW-DF2, 0.19 eV (57%) in RPBE. An apparent activation energy of sticking is only a rough measure of the saddle's energy from the gas. RPBE has no dispersion term, so can put a state that dispersion binds, as it does a large adsorbed molecule, far too high. The methods' agreement is therefore also counted without it."], "members": [{"member": "AsH₃(g) → AsH₂* + H*", "r²SCAN+rVV10": -0.14, "HSE06-D3(BJ)": -0.19, "rev-vdW-DF2": 0.08, "RPBE": 0.49}, {"member": "BH₃(g) → BH₂* + H*", "note": "Its own record lists a doubt. In its lowest product a fragment is also bonded to a further atom of the surface, and other members may have missed such a form.", "r²SCAN+rVV10": -1.37, "HSE06-D3(BJ)": -1.32, "rev-vdW-DF2": -1.02, "RPBE": -0.71}, {"member": "GeH₄(g) → GeH₃* + H*", "r²SCAN+rVV10": 0.18, "HSE06-D3(BJ)": 0.18, "rev-vdW-DF2": 0.32, "RPBE": 0.69}, {"member": "PH₃(g) → PH₂* + H*", "r²SCAN+rVV10": -0.22, "HSE06-D3(BJ)": -0.19, "rev-vdW-DF2": 0.03, "RPBE": 0.43}, {"member": "SiH₂Cl₂(g) → SiHCl₂* + H*", "note": "Its own record lists a doubt.", "r²SCAN+rVV10": 0.01, "HSE06-D3(BJ)": -0.04, "rev-vdW-DF2": 0.17, "RPBE": 0.68}, {"member": "SiH₃CH₃(g) → SiH₂CH₃* + H*", "r²SCAN+rVV10": 0.06, "HSE06-D3(BJ)": 0.06, "rev-vdW-DF2": 0.27, "RPBE": 0.73}, {"member": "SiH₄(g) → SiH₃* + H*", "r²SCAN+rVV10": 0.16, "HSE06-D3(BJ)": 0.17, "rev-vdW-DF2": 0.35, "RPBE": 0.7}, {"member": "Si₂H₆(g) → Si₂H₅* + H*", "r²SCAN+rVV10": -0.09, "HSE06-D3(BJ)": -0.15, "rev-vdW-DF2": 0.11, "RPBE": 0.67}], "agreement": {"margin": 0.03, "all methods but RPBE": {"on_each_member's_sign": {"agree": 4, "disagree": 3, "too_close_to_tell": 1}, "on_each_pair's_order": {"agree": 25, "disagree": 0, "too_close_to_tell": 3}}, "all methods": {"on_each_member's_sign": {"agree": 4, "disagree": 4}, "on_each_pair's_order": {"agree": 18, "disagree": 1, "too_close_to_tell": 9}}, "HSE06-D3(BJ) against r²SCAN+rVV10": {"on_each_member's_sign": {"agree": 7, "disagree": 0, "too_close_to_tell": 1}, "on_each_pair's_order": {"agree": 26, "disagree": 0, "too_close_to_tell": 2}, "mean_difference": -0.00875, "mean_absolute_difference_as_percent_of_the_mean_size": 11.2, "mean_absolute_difference_in_changes_between_members_as_percent_of_their_mean_size": 10.0}, "rev-vdW-DF2 against r²SCAN+rVV10": {"on_each_member's_sign": {"agree": 4, "disagree": 2, "too_close_to_tell": 2}, "on_each_pair's_order": {"agree": 26, "disagree": 0, "too_close_to_tell": 2}, "mean_difference": 0.215, "mean_absolute_difference_as_percent_of_the_mean_size": 77.1, "mean_absolute_difference_in_changes_between_members_as_percent_of_their_mean_size": 15.0}, "RPBE against r²SCAN+rVV10": {"on_each_member's_sign": {"agree": 4, "disagree": 3, "too_close_to_tell": 1}, "on_each_pair's_order": {"agree": 20, "disagree": 1, "too_close_to_tell": 7}, "mean_difference": 0.636, "mean_absolute_difference_as_percent_of_the_mean_size": 228.3, "mean_absolute_difference_in_changes_between_members_as_percent_of_their_mean_size": 18.8}}}, {"quantity": "the adsorption energy, in eV", "methods_and_checks": ["Plane-wave PAW DFT on slabs in the DFT code, with no zero-point terms. A learned potential proposed the structures, r²SCAN+rVV10 converged them, and any other method is a single point on those. This sort of step missed our check against measurements. Against 3 measured activation energies of hydrides' and HCl's sticking on Si(001) and Ge(001), with zero-point terms added and the lowest of our mechanisms for each, r²SCAN+rVV10 was off by 0.33 eV on average (98% of their mean size), and too low in each. On the same structures the error was 0.26 eV (77%) in HSE06-D3(BJ), 0.21 eV (62%) in rev-vdW-DF2, 0.19 eV (57%) in RPBE. An apparent activation energy of sticking is only a rough measure of the saddle's energy from the gas. RPBE has no dispersion term, so can put a state that dispersion binds, as it does a large adsorbed molecule, far too high. The methods' agreement is therefore also counted without it."], "members": [{"member": "AsH₃(g) → AsH₂* + H*", "r²SCAN+rVV10": -0.81, "HSE06-D3(BJ)": -0.95, "rev-vdW-DF2": -0.62, "RPBE": -0.21}, {"member": "BH₃(g) → BH₂* + H*", "note": "Its own record lists a doubt. In its lowest product a fragment is also bonded to a further atom of the surface, and other members may have missed such a form.", "r²SCAN+rVV10": -1.5, "HSE06-D3(BJ)": -1.47, "rev-vdW-DF2": -1.2, "RPBE": -0.9}, {"member": "GeH₄(g) → GeH₃* + H*", "r²SCAN+rVV10": -0.4, "HSE06-D3(BJ)": -0.5, "rev-vdW-DF2": -0.31, "RPBE": 0.17}, {"member": "PH₃(g) → PH₂* + H*", "r²SCAN+rVV10": -1.04, "HSE06-D3(BJ)": -1.12, "rev-vdW-DF2": -0.83, "RPBE": -0.41}, {"member": "SiH₂Cl₂(g) → SiHCl₂* + H*", "note": "Its own record lists a doubt.", "r²SCAN+rVV10": -0.55, "HSE06-D3(BJ)": -0.72, "rev-vdW-DF2": -0.46, "RPBE": 0.35}, {"member": "SiH₃CH₃(g) → SiH₂CH₃* + H*", "r²SCAN+rVV10": -0.52, "HSE06-D3(BJ)": -0.64, "rev-vdW-DF2": -0.4, "RPBE": 0.25}, {"member": "SiH₄(g) → SiH₃* + H*", "r²SCAN+rVV10": -0.37, "HSE06-D3(BJ)": -0.48, "rev-vdW-DF2": -0.29, "RPBE": 0.19}, {"member": "Si₂H₆(g) → Si₂H₅* + H*", "r²SCAN+rVV10": -0.55, "HSE06-D3(BJ)": -0.75, "rev-vdW-DF2": -0.45, "RPBE": 0.37}], "agreement": {"margin": 0.03, "all methods but RPBE": {"on_each_member's_sign": {"agree": 8, "disagree": 0}, "on_each_pair's_order": {"agree": 24, "disagree": 0, "too_close_to_tell": 4}}, "all methods": {"on_each_member's_sign": {"agree": 3, "disagree": 5}, "on_each_pair's_order": {"agree": 18, "disagree": 8, "too_close_to_tell": 2}}, "HSE06-D3(BJ) against r²SCAN+rVV10": {"on_each_member's_sign": {"agree": 8, "disagree": 0}, "on_each_pair's_order": {"agree": 24, "disagree": 0, "too_close_to_tell": 4}, "mean_difference": -0.111, "mean_absolute_difference_as_percent_of_the_mean_size": 16.6, "mean_absolute_difference_in_changes_between_members_as_percent_of_their_mean_size": 18.3}, "rev-vdW-DF2 against r²SCAN+rVV10": {"on_each_member's_sign": {"agree": 8, "disagree": 0}, "on_each_pair's_order": {"agree": 24, "disagree": 0, "too_close_to_tell": 4}, "mean_difference": 0.148, "mean_absolute_difference_as_percent_of_the_mean_size": 20.6, "mean_absolute_difference_in_changes_between_members_as_percent_of_their_mean_size": 20.5}, "RPBE against r²SCAN+rVV10": {"on_each_member's_sign": {"agree": 3, "disagree": 5}, "on_each_pair's_order": {"agree": 18, "disagree": 6, "too_close_to_tell": 4}, "mean_difference": 0.694, "mean_absolute_difference_as_percent_of_the_mean_size": 96.7, "mean_absolute_difference_in_changes_between_members_as_percent_of_their_mean_size": 39.3}}}, {"quantity": "the reaction energy, in eV", "methods_and_checks": ["Plane-wave PAW DFT on slabs in the DFT code, with no zero-point terms. A learned potential proposed the structures, r²SCAN+rVV10 converged them, and any other method is a single point on those. This sort of step missed our check against measurements. Against 3 measured activation energies of hydrides' and HCl's sticking on Si(001) and Ge(001), with zero-point terms added and the lowest of our mechanisms for each, r²SCAN+rVV10 was off by 0.33 eV on average (98% of their mean size), and too low in each. On the same structures the error was 0.26 eV (77%) in HSE06-D3(BJ), 0.21 eV (62%) in rev-vdW-DF2, 0.19 eV (57%) in RPBE. An apparent activation energy of sticking is only a rough measure of the saddle's energy from the gas. RPBE has no dispersion term, so can put a state that dispersion binds, as it does a large adsorbed molecule, far too high. The methods' agreement is therefore also counted without it."], "members": [{"member": "AsH₃(g) → AsH₂* + H*", "r²SCAN+rVV10": -1.77, "HSE06-D3(BJ)": -1.84, "rev-vdW-DF2": -1.4, "RPBE": -1.03}, {"member": "BH₃(g) → BH₂* + H*", "note": "Its own record lists a doubt. In its lowest product a fragment is also bonded to a further atom of the surface, and other members may have missed such a form.", "r²SCAN+rVV10": -1.71, "HSE06-D3(BJ)": -1.67, "rev-vdW-DF2": -1.36, "RPBE": -1.01}, {"member": "GeH₄(g) → GeH₃* + H*", "r²SCAN+rVV10": -1.69, "HSE06-D3(BJ)": -1.74, "rev-vdW-DF2": -1.31, "RPBE": -0.97}, {"member": "PH₃(g) → PH₂* + H*", "r²SCAN+rVV10": -1.58, "HSE06-D3(BJ)": -1.61, "rev-vdW-DF2": -1.21, "RPBE": -0.85}, {"member": "SiH₂Cl₂(g) → SiHCl₂* + H*", "note": "Its own record lists a doubt. In RPBE another of its products lies lower.", "r²SCAN+rVV10": -1.77, "HSE06-D3(BJ)": -1.89, "rev-vdW-DF2": -1.4, "RPBE": -0.78}, {"member": "SiH₃CH₃(g) → SiH₂CH₃* + H*", "r²SCAN+rVV10": -1.62, "HSE06-D3(BJ)": -1.68, "rev-vdW-DF2": -1.24, "RPBE": -0.81}, {"member": "SiH₄(g) → SiH₃* + H*", "r²SCAN+rVV10": -1.55, "HSE06-D3(BJ)": -1.6, "rev-vdW-DF2": -1.17, "RPBE": -0.85}, {"member": "Si₂H₆(g) → Si₂H₅* + H*", "r²SCAN+rVV10": -1.8, "HSE06-D3(BJ)": -1.95, "rev-vdW-DF2": -1.41, "RPBE": -0.79}], "agreement": {"margin": 0.03, "all methods but RPBE": {"on_each_member's_sign": {"agree": 8, "disagree": 0}, "on_each_pair's_order": {"agree": 21, "disagree": 1, "too_close_to_tell": 6}}, "all methods": {"on_each_member's_sign": {"agree": 8, "disagree": 0}, "on_each_pair's_order": {"agree": 9, "disagree": 13, "too_close_to_tell": 6}}, "HSE06-D3(BJ) against r²SCAN+rVV10": {"on_each_member's_sign": {"agree": 8, "disagree": 0}, "on_each_pair's_order": {"agree": 22, "disagree": 0, "too_close_to_tell": 6}, "mean_difference": -0.0612, "mean_absolute_difference_as_percent_of_the_mean_size": 4.2, "mean_absolute_difference_in_changes_between_members_as_percent_of_their_mean_size": 58.4}, "rev-vdW-DF2 against r²SCAN+rVV10": {"on_each_member's_sign": {"agree": 8, "disagree": 0}, "on_each_pair's_order": {"agree": 22, "disagree": 0, "too_close_to_tell": 6}, "mean_difference": 0.374, "mean_absolute_difference_as_percent_of_the_mean_size": 22.2, "mean_absolute_difference_in_changes_between_members_as_percent_of_their_mean_size": 11.7}, "RPBE against r²SCAN+rVV10": {"on_each_member's_sign": {"agree": 8, "disagree": 0}, "on_each_pair's_order": {"agree": 10, "disagree": 10, "too_close_to_tell": 8}, "mean_difference": 0.8, "mean_absolute_difference_as_percent_of_the_mean_size": 47.4, "mean_absolute_difference_in_changes_between_members_as_percent_of_their_mean_size": 123.0}}}]}